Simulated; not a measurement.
{"formula": "K2ZrSnTe4", "space_group": "P2/m", "property": "electric field gradients and quadrupole couplings", "method": {"name": "r²SCAN+rVV10", "program": "dft", "known_error": "In our tests on 74 crystals, 83 quadrupole couplings of various elements lay typically 10% from the measured ones, and within 25% four times in five, though small ones can be far off."}, "notes": ["The gradients are for atoms at rest. Vzz is the tensor's principal value of largest size. A coupling is the size of eQVzz/h, for the isotope's tabulated quadrupole moment Q (Stone, IAEA, INDC(NDS)-0833, 2021). A site's number counts its element's sites in the structure's order.", "Spin–orbit coupling is left out, which can move the gradients at and beside Sn and Te. In our tests it moved some heavy elements' by next to nothing, and Bi's in Bi₂Se₃ by over half."], "caution": "Some of these results are doubtful; see the notes after them.", "structure": {"cell": {"a": 7.79, "b": 4.358, "c": 8.331, "beta": 106.6}, "sites": [["K", "1a", 0, 0, 0], ["K", "1e", 0.5, 0.5, 0], ["Zr", "1f", 0, 0.5, 0.5], ["Sn", "1g", 0.5, 0, 0.5], ["Te", "2m", 0.2198, 0, 0.7009], ["Te", "2n", 0.2444, 0.5, 0.2938]], "relaxed_in": "r²SCAN+rVV10", "starting_structure": "a calculated one from the Alexandria database"}, "values": {"sites": {"K1": {"Vzz_1e21_V_per_m2": -1.07, "asymmetry": 0.01, "Vzz_axis": "at 53° to its shortest bond (to Te)", "isotope": "39K", "quadrupole_coupling_size_MHz": 1.56, "highest_NQR_line_MHz": 0.779}, "K2": {"Vzz_1e21_V_per_m2": -0.79, "asymmetry": 0.86, "Vzz_axis": "at 52° to its shortest bond (to Te)", "isotope": "39K", "quadrupole_coupling_size_MHz": 1.15, "highest_NQR_line_MHz": 0.642}, "Zr": {"Vzz_1e21_V_per_m2": -6.01, "asymmetry": 0.04, "isotope": "91Zr", "quadrupole_coupling_size_MHz": 25.6, "highest_NQR_line_MHz": 7.67}, "Sn": {"Vzz_1e21_V_per_m2": 1.94, "asymmetry": 0.19}, "Te1": {"Vzz_1e21_V_per_m2": -5.93, "asymmetry": 0.66}, "Te2": {"Vzz_1e21_V_per_m2": -9.26, "asymmetry": 0.35}}}, "ground_state": {"method": "r²SCAN+rVV10", "program": "dft", "energy_above_hull_meV_per_atom": 0, "magnetic_order": "none"}, "notes_on_the_results": {"notes": ["At Zr, Sn, Te1 and Te2, a coarser mesh of k-points may change the gradient by up to a quarter, or by 0.04 × 10²¹ V/m² where it is small.", "Where the asymmetry is near 1, Vzz's sign and axis say little.", "The remaining notes are on the crystal's structure and ground state.", "The ground state's bands, in r²SCAN+rVV10, touch or overlap only slightly, and that functional can close a real gap."]}, "run_times": {"this_property": ["r²SCAN+rVV10 single point with electric field gradients, 2 runs (8 atoms): 28 s (704 k-points) and 37 s (1,540 k-points) on 16 vCPUs (Intel Xeon)."]}}